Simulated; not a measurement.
{"series": "Core levels after adsorption of BuNH2 on amorphous SiO₂", "what_changes": "how the surface is ended", "about": "These values are gathered from the members' own records, and the series may have further members that aren't given here. A pair of members is compared in the methods that have both. The methods disagree on it if two put it in opposite orders, each by more than any stated margin, and it's otherwise too close to tell if one is within that margin. Signs are counted likewise. A percentage is null where the mean size is within the margin. Agreement between methods doesn't show that they're right.", "quantities": [{"quantity": "N 1s binding energy from the clean face's vacuum level, in eV", "methods_and_checks": ["Plane-wave PAW DFT in VASP 6.6.1, as the difference of total energies with and without a core hole, corrected on a surface for the hole's periodic images. Each functional takes the same structure, which r²SCAN+rVV10 in our DFT code relaxed, mostly from a learned potential's proposal. Each element's binding energies are tied to one measured line, so the functionals' agreement on their size shows little, and it's their changes between members that test them. The runs have a frozen core, and on our test molecules r²SCAN's 2p shifts of Al, Si, P and S were on average 6 to 7% larger than all-electron PySCF's, by up to 0.6 eV, and some metals' were off by as large a share or more. A small shift whose initial- and final-state parts nearly cancel can be off by a larger one. A member with unlike atoms of an element gives the sort that its note names. Unless the quantity names an element, that atom can be of another element from one member to the next, as the one that binds comes first. Outside metals each face has its own zero, its vacuum level, so a change of binding energy between faces includes that of their potentials, and spectra wouldn't show it as it stands. Members can differ in their site and coverage, and their own records have the known errors."], "members": [{"member": "amorphous SiO₂ with 4.1 F per nm²", "note": "1s of N in BuNH2, bonded to 2 H and C, and to Si of the surface; its sort is unchecked against measurements", "r²SCAN": 407.3, "HSE06": 407.38, "PBEsol": 407.23}, {"member": "amorphous SiO₂ with 4.1 OH per nm²", "note": "1s of N in BuNH2 (which has no bond to the surface), bonded to 2 H and C; its sort is unchecked against measurements", "r²SCAN": 405.15, "HSE06": 405.16, "PBEsol": 405.14}, {"member": "dried amorphous SiO₂, with strained, exposed Si and 1.4 free OH per nm²", "note": "1s of N in BuNH2, bonded to 2 H and C, and to Si of the surface; its sort is unchecked against measurements", "r²SCAN": 407.47, "HSE06": 407.53, "PBEsol": 407.44}], "agreement": {"margin": 0.1, "all methods": {"on_each_member's_sign": {"agree": 3, "disagree": 0}, "on_each_pair's_order": {"agree": 3, "disagree": 0}}, "HSE06 against r²SCAN": {"on_each_member's_sign": {"agree": 3, "disagree": 0}, "on_each_pair's_order": {"agree": 3, "disagree": 0}, "mean_difference": 0.05, "mean_absolute_difference_as_percent_of_the_mean_size": 0.0, "mean_absolute_difference_in_changes_between_members_as_percent_of_their_mean_size": 3.0}, "PBEsol against r²SCAN": {"on_each_member's_sign": {"agree": 3, "disagree": 0}, "on_each_pair's_order": {"agree": 3, "disagree": 0}, "mean_difference": -0.0367, "mean_absolute_difference_as_percent_of_the_mean_size": 0.0, "mean_absolute_difference_in_changes_between_members_as_percent_of_their_mean_size": 2.6}}}, {"quantity": "shift from free BuNH2's N bonded to 2 H and C, in eV", "methods_and_checks": ["Plane-wave PAW DFT in VASP 6.6.1, as the difference of total energies with and without a core hole, corrected on a surface for the hole's periodic images. Each functional takes the same structure, which r²SCAN+rVV10 in our DFT code relaxed, mostly from a learned potential's proposal. Each element's binding energies are tied to one measured line, so the functionals' agreement on their size shows little, and it's their changes between members that test them. The runs have a frozen core, and on our test molecules r²SCAN's 2p shifts of Al, Si, P and S were on average 6 to 7% larger than all-electron PySCF's, by up to 0.6 eV, and some metals' were off by as large a share or more. A small shift whose initial- and final-state parts nearly cancel can be off by a larger one. A member with unlike atoms of an element gives the sort that its note names. Unless the quantity names an element, that atom can be of another element from one member to the next, as the one that binds comes first. Outside metals each face has its own zero, its vacuum level, so a change of binding energy between faces includes that of their potentials, and spectra wouldn't show it as it stands. Members can differ in their site and coverage, and their own records have the known errors."], "members": [{"member": "amorphous SiO₂ with 4.1 F per nm²", "note": "1s of N in BuNH2, bonded to 2 H and C, and to Si of the surface; counted from free BuNH2's N bonded to 2 H and C; its sort is unchecked against measurements", "r²SCAN": 2.54, "HSE06": 2.59, "PBEsol": 2.43}, {"member": "amorphous SiO₂ with 4.1 OH per nm²", "note": "1s of N in BuNH2 (which has no bond to the surface), bonded to 2 H and C; counted from free BuNH2's N bonded to 2 H and C; its sort is unchecked against measurements", "r²SCAN": 0.4, "HSE06": 0.37, "PBEsol": 0.34}, {"member": "dried amorphous SiO₂, with strained, exposed Si and 1.4 free OH per nm²", "note": "1s of N in BuNH2, bonded to 2 H and C, and to Si of the surface; counted from free BuNH2's N bonded to 2 H and C; its sort is unchecked against measurements", "r²SCAN": 2.72, "HSE06": 2.75, "PBEsol": 2.64}], "agreement": {"margin": 0.1, "all methods": {"on_each_member's_sign": {"agree": 3, "disagree": 0}, "on_each_pair's_order": {"agree": 3, "disagree": 0}}, "HSE06 against r²SCAN": {"on_each_member's_sign": {"agree": 3, "disagree": 0}, "on_each_pair's_order": {"agree": 3, "disagree": 0}, "mean_difference": 0.0167, "mean_absolute_difference_as_percent_of_the_mean_size": 1.9, "mean_absolute_difference_in_changes_between_members_as_percent_of_their_mean_size": 3.4}, "PBEsol against r²SCAN": {"on_each_member's_sign": {"agree": 3, "disagree": 0}, "on_each_pair's_order": {"agree": 3, "disagree": 0}, "mean_difference": -0.0833, "mean_absolute_difference_as_percent_of_the_mean_size": 4.4, "mean_absolute_difference_in_changes_between_members_as_percent_of_their_mean_size": 2.2}}}, {"quantity": "C 1s binding energy from the clean face's vacuum level, in eV", "methods_and_checks": ["Plane-wave PAW DFT in VASP 6.6.1, as the difference of total energies with and without a core hole, corrected on a surface for the hole's periodic images. Each functional takes the same structure, which r²SCAN+rVV10 in our DFT code relaxed, mostly from a learned potential's proposal. Each element's binding energies are tied to one measured line, so the functionals' agreement on their size shows little, and it's their changes between members that test them. The runs have a frozen core, and on our test molecules r²SCAN's 2p shifts of Al, Si, P and S were on average 6 to 7% larger than all-electron PySCF's, by up to 0.6 eV, and some metals' were off by as large a share or more. A small shift whose initial- and final-state parts nearly cancel can be off by a larger one. A member with unlike atoms of an element gives the sort that its note names. Unless the quantity names an element, that atom can be of another element from one member to the next, as the one that binds comes first. Outside metals each face has its own zero, its vacuum level, so a change of binding energy between faces includes that of their potentials, and spectra wouldn't show it as it stands. Members can differ in their site and coverage, and their own records have the known errors."], "members": [{"member": "amorphous SiO₂ with 4.1 F per nm²", "note": "1s of C in BuNH2, bonded to 2 H, N and C; its sort is unchecked against measurements", "r²SCAN": 292.59, "HSE06": 292.65, "PBEsol": 292.51}, {"member": "amorphous SiO₂ with 4.1 OH per nm²", "note": "1s of C in BuNH2 (which has no bond to the surface), bonded to 2 H, N and C; its sort is unchecked against measurements", "r²SCAN": 291.36, "HSE06": 291.4, "PBEsol": 291.34}, {"member": "dried amorphous SiO₂, with strained, exposed Si and 1.4 free OH per nm²", "note": "1s of C in BuNH2, bonded to 2 H, N and C; its sort is unchecked against measurements", "r²SCAN": 292.52, "HSE06": 292.58, "PBEsol": 292.48}], "agreement": {"margin": 0.1, "all methods": {"on_each_member's_sign": {"agree": 3, "disagree": 0}, "on_each_pair's_order": {"agree": 2, "disagree": 0, "too_close_to_tell": 1}}, "HSE06 against r²SCAN": {"on_each_member's_sign": {"agree": 3, "disagree": 0}, "on_each_pair's_order": {"agree": 2, "disagree": 0, "too_close_to_tell": 1}, "mean_difference": 0.0533, "mean_absolute_difference_as_percent_of_the_mean_size": 0.0, "mean_absolute_difference_in_changes_between_members_as_percent_of_their_mean_size": 1.6}, "PBEsol against r²SCAN": {"on_each_member's_sign": {"agree": 3, "disagree": 0}, "on_each_pair's_order": {"agree": 2, "disagree": 0, "too_close_to_tell": 1}, "mean_difference": -0.0467, "mean_absolute_difference_as_percent_of_the_mean_size": 0.0, "mean_absolute_difference_in_changes_between_members_as_percent_of_their_mean_size": 4.9}}}, {"quantity": "shift from free BuNH2's C bonded to 2 H, N and C, in eV", "methods_and_checks": ["Plane-wave PAW DFT in VASP 6.6.1, as the difference of total energies with and without a core hole, corrected on a surface for the hole's periodic images. Each functional takes the same structure, which r²SCAN+rVV10 in our DFT code relaxed, mostly from a learned potential's proposal. Each element's binding energies are tied to one measured line, so the functionals' agreement on their size shows little, and it's their changes between members that test them. The runs have a frozen core, and on our test molecules r²SCAN's 2p shifts of Al, Si, P and S were on average 6 to 7% larger than all-electron PySCF's, by up to 0.6 eV, and some metals' were off by as large a share or more. A small shift whose initial- and final-state parts nearly cancel can be off by a larger one. A member with unlike atoms of an element gives the sort that its note names. Unless the quantity names an element, that atom can be of another element from one member to the next, as the one that binds comes first. Outside metals each face has its own zero, its vacuum level, so a change of binding energy between faces includes that of their potentials, and spectra wouldn't show it as it stands. Members can differ in their site and coverage, and their own records have the known errors."], "members": [{"member": "amorphous SiO₂ with 4.1 F per nm²", "note": "1s of C in BuNH2, bonded to 2 H, N and C; counted from free BuNH2's C bonded to 2 H, N and C; its sort is unchecked against measurements", "r²SCAN": 1.33, "HSE06": 1.36, "PBEsol": 1.21}, {"member": "amorphous SiO₂ with 4.1 OH per nm²", "note": "1s of C in BuNH2 (which has no bond to the surface), bonded to 2 H, N and C; counted from free BuNH2's C bonded to 2 H, N and C; its sort is unchecked against measurements", "r²SCAN": 0.1, "HSE06": 0.11, "PBEsol": 0.04}, {"member": "dried amorphous SiO₂, with strained, exposed Si and 1.4 free OH per nm²", "note": "1s of C in BuNH2, bonded to 2 H, N and C; counted from free BuNH2's C bonded to 2 H, N and C; its sort is unchecked against measurements", "r²SCAN": 1.25, "HSE06": 1.29, "PBEsol": 1.17}], "agreement": {"margin": 0.1, "all methods": {"on_each_member's_sign": {"agree": 2, "disagree": 0, "too_close_to_tell": 1}, "on_each_pair's_order": {"agree": 2, "disagree": 0, "too_close_to_tell": 1}}, "HSE06 against r²SCAN": {"on_each_member's_sign": {"agree": 2, "disagree": 0, "too_close_to_tell": 1}, "on_each_pair's_order": {"agree": 2, "disagree": 0, "too_close_to_tell": 1}, "mean_difference": 0.0267, "mean_absolute_difference_as_percent_of_the_mean_size": 3.0, "mean_absolute_difference_in_changes_between_members_as_percent_of_their_mean_size": 2.4}, "PBEsol against r²SCAN": {"on_each_member's_sign": {"agree": 2, "disagree": 0, "too_close_to_tell": 1}, "on_each_pair's_order": {"agree": 2, "disagree": 0, "too_close_to_tell": 1}, "mean_difference": -0.0867, "mean_absolute_difference_as_percent_of_the_mean_size": 9.7, "mean_absolute_difference_in_changes_between_members_as_percent_of_their_mean_size": 4.9}}}, {"quantity": "shift from free BuNH2's C bonded to 2 H and 2 C, in eV", "methods_and_checks": ["Plane-wave PAW DFT in VASP 6.6.1, as the difference of total energies with and without a core hole, corrected on a surface for the hole's periodic images. Each functional takes the same structure, which r²SCAN+rVV10 in our DFT code relaxed, mostly from a learned potential's proposal. Each element's binding energies are tied to one measured line, so the functionals' agreement on their size shows little, and it's their changes between members that test them. The runs have a frozen core, and on our test molecules r²SCAN's 2p shifts of Al, Si, P and S were on average 6 to 7% larger than all-electron PySCF's, by up to 0.6 eV, and some metals' were off by as large a share or more. A small shift whose initial- and final-state parts nearly cancel can be off by a larger one. A member with unlike atoms of an element gives the sort that its note names. Unless the quantity names an element, that atom can be of another element from one member to the next, as the one that binds comes first. Outside metals each face has its own zero, its vacuum level, so a change of binding energy between faces includes that of their potentials, and spectra wouldn't show it as it stands. Members can differ in their site and coverage, and their own records have the known errors."], "members": [{"member": "amorphous SiO₂ with 4.1 F per nm²", "note": "1s of C in BuNH2, bonded to 2 H and 2 C; counted from free BuNH2's C bonded to 2 H and 2 C (the one at 290.58 eV in r²SCAN, 1.52 and 1.52 Å from its heavy neighbours); its sort is unchecked against measurements. Of its like atoms that share a line, only the one with the hole gives the shift. They differ in the gas, so a step to another member can include a change of atom.", "r²SCAN": 0.52, "HSE06": 0.52, "PBEsol": 0.47}, {"member": "amorphous SiO₂ with 4.1 OH per nm²", "note": "1s of C in BuNH2 (which has no bond to the surface), bonded to 2 H and 2 C; counted from free BuNH2's C bonded to 2 H and 2 C (the one at 290.58 eV in r²SCAN, 1.52 and 1.52 Å from its heavy neighbours); its sort is unchecked against measurements. Of its like atoms that share a line, only the one with the hole gives the shift. They differ in the gas, so a step to another member can include a change of atom.", "r²SCAN": -0.71, "HSE06": -0.71, "PBEsol": -0.77}, {"member": "dried amorphous SiO₂, with strained, exposed Si and 1.4 free OH per nm²", "note": "1s of C in BuNH2, bonded to 2 H and 2 C; counted from free BuNH2's C bonded to 2 H and 2 C (the one at 290.58 eV in r²SCAN, 1.52 and 1.52 Å from its heavy neighbours); its sort is unchecked against measurements. Of its like atoms that share a line, only the one with the hole gives the shift. They differ in the gas, so a step to another member can include a change of atom.", "r²SCAN": 0.27, "HSE06": 0.26, "PBEsol": 0.21}], "agreement": {"margin": 0.1, "all methods": {"on_each_member's_sign": {"agree": 3, "disagree": 0}, "on_each_pair's_order": {"agree": 3, "disagree": 0}}, "HSE06 against r²SCAN": {"on_each_member's_sign": {"agree": 3, "disagree": 0}, "on_each_pair's_order": {"agree": 3, "disagree": 0}, "mean_difference": -0.00333, "mean_absolute_difference_as_percent_of_the_mean_size": 0.7, "mean_absolute_difference_in_changes_between_members_as_percent_of_their_mean_size": 0.8}, "PBEsol against r²SCAN": {"on_each_member's_sign": {"agree": 3, "disagree": 0}, "on_each_pair's_order": {"agree": 3, "disagree": 0}, "mean_difference": -0.0567, "mean_absolute_difference_as_percent_of_the_mean_size": 11.3, "mean_absolute_difference_in_changes_between_members_as_percent_of_their_mean_size": 0.8}}}, {"quantity": "shift from free BuNH2's C bonded to 3 H and C, in eV", "methods_and_checks": ["Plane-wave PAW DFT in VASP 6.6.1, as the difference of total energies with and without a core hole, corrected on a surface for the hole's periodic images. Each functional takes the same structure, which r²SCAN+rVV10 in our DFT code relaxed, mostly from a learned potential's proposal. Each element's binding energies are tied to one measured line, so the functionals' agreement on their size shows little, and it's their changes between members that test them. The runs have a frozen core, and on our test molecules r²SCAN's 2p shifts of Al, Si, P and S were on average 6 to 7% larger than all-electron PySCF's, by up to 0.6 eV, and some metals' were off by as large a share or more. A small shift whose initial- and final-state parts nearly cancel can be off by a larger one. A member with unlike atoms of an element gives the sort that its note names. Unless the quantity names an element, that atom can be of another element from one member to the next, as the one that binds comes first. Outside metals each face has its own zero, its vacuum level, so a change of binding energy between faces includes that of their potentials, and spectra wouldn't show it as it stands. Members can differ in their site and coverage, and their own records have the known errors."], "members": [{"member": "amorphous SiO₂ with 4.1 F per nm²", "note": "1s of C in BuNH2, bonded to 3 H and C; counted from free BuNH2's C bonded to 3 H and C; its sort is unchecked against measurements", "r²SCAN": 0.23, "HSE06": 0.23, "PBEsol": 0.18}, {"member": "amorphous SiO₂ with 4.1 OH per nm²", "note": "1s of C in BuNH2 (which has no bond to the surface), bonded to 3 H and C; counted from free BuNH2's C bonded to 3 H and C; its sort is unchecked against measurements", "r²SCAN": -1.07, "HSE06": -1.09, "PBEsol": -1.14}, {"member": "dried amorphous SiO₂, with strained, exposed Si and 1.4 free OH per nm²", "note": "1s of C in BuNH2, bonded to 3 H and C; counted from free BuNH2's C bonded to 3 H and C; its sort is unchecked against measurements", "r²SCAN": -0.15, "HSE06": -0.15, "PBEsol": -0.21}], "agreement": {"margin": 0.1, "all methods": {"on_each_member's_sign": {"agree": 3, "disagree": 0}, "on_each_pair's_order": {"agree": 3, "disagree": 0}}, "HSE06 against r²SCAN": {"on_each_member's_sign": {"agree": 3, "disagree": 0}, "on_each_pair's_order": {"agree": 3, "disagree": 0}, "mean_difference": -0.00667, "mean_absolute_difference_as_percent_of_the_mean_size": 1.4, "mean_absolute_difference_in_changes_between_members_as_percent_of_their_mean_size": 1.5}, "PBEsol against r²SCAN": {"on_each_member's_sign": {"agree": 3, "disagree": 0}, "on_each_pair's_order": {"agree": 3, "disagree": 0}, "mean_difference": -0.06, "mean_absolute_difference_as_percent_of_the_mean_size": 12.4, "mean_absolute_difference_in_changes_between_members_as_percent_of_their_mean_size": 1.5}}}, {"quantity": "shift from the substrate's own line, of a surface atom that the species has changed, in eV", "methods_and_checks": ["Plane-wave PAW DFT in VASP 6.6.1, as the difference of total energies with and without a core hole, corrected on a surface for the hole's periodic images. Each functional takes the same structure, which r²SCAN+rVV10 in our DFT code relaxed, mostly from a learned potential's proposal. Each element's binding energies are tied to one measured line, so the functionals' agreement on their size shows little, and it's their changes between members that test them. The runs have a frozen core, and on our test molecules r²SCAN's 2p shifts of Al, Si, P and S were on average 6 to 7% larger than all-electron PySCF's, by up to 0.6 eV, and some metals' were off by as large a share or more. A small shift whose initial- and final-state parts nearly cancel can be off by a larger one. A member with unlike atoms of an element gives the sort that its note names. Unless the quantity names an element, that atom can be of another element from one member to the next, as the one that binds comes first. Outside metals each face has its own zero, its vacuum level, so a change of binding energy between faces includes that of their potentials, and spectra wouldn't show it as it stands. Members can differ in their site and coverage, and their own records have the known errors."], "members": [{"member": "amorphous SiO₂ with 4.1 F per nm²", "note": "2p3/2 of surface Si bonded to 4 O, and to N of the species; its sort is unchecked against measurements", "r²SCAN": -0.21, "HSE06": -0.2, "PBEsol": -0.22}, {"member": "dried amorphous SiO₂, with strained, exposed Si and 1.4 free OH per nm²", "note": "2p3/2 of surface Si bonded to 4 O, and to N of the species; its sort is unchecked against measurements", "r²SCAN": 0.41, "HSE06": 0.45, "PBEsol": 0.39}], "agreement": {"margin": 0.1, "all methods": {"on_each_member's_sign": {"agree": 2, "disagree": 0}, "on_each_pair's_order": {"agree": 1, "disagree": 0}}, "HSE06 against r²SCAN": {"on_each_member's_sign": {"agree": 2, "disagree": 0}, "on_each_pair's_order": {"agree": 1, "disagree": 0}, "mean_difference": 0.025, "mean_absolute_difference_as_percent_of_the_mean_size": 8.1, "mean_absolute_difference_in_changes_between_members_as_percent_of_their_mean_size": 4.8}, "PBEsol against r²SCAN": {"on_each_member's_sign": {"agree": 2, "disagree": 0}, "on_each_pair's_order": {"agree": 1, "disagree": 0}, "mean_difference": -0.015, "mean_absolute_difference_as_percent_of_the_mean_size": 4.8, "mean_absolute_difference_in_changes_between_members_as_percent_of_their_mean_size": 1.6}}}]}